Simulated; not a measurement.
{"formula": "Y3TaPt12", "space_group": "P4/mmm", "property": "relaxed structure and formation energy", "method": {"name": "r²SCAN", "program": "our DFT code", "known_error": "On alloys and other crystals with few anions or none in our tests, it missed measured formation enthalpies by 0.05 eV per atom and volumes by 1.5% on average. Its competing phases and elements may have used any of our builds. Put on one zero, their energies agreed within 0.13 meV per atom in nine of ten, but about one magnetic run in fifty ended in another state."}, "notes": ["A learned potential took the relaxation's first steps, and DFT finished it. No distortion of lower symmetry was looked for, except any that an order of spins or orbitals brings, so the crystal may be unstable against one.", "The values with spin–orbit coupling rest on a further run, with no atom moved. All the others leave it out. In our tests on six compounds, our DFT code and VASP differed by 0.01 eV per atom on average in the coupling's effect on the formation energy.", "The hull is built from a list of measured and predicted phases of these elements, in the same method. Most of those were relaxed by a learned potential and then loosely by DFT, which in a few left the potential's cell as it was.", "In our tests the cohesive energies of 22 transition metals missed by 0.4 eV per atom on average, and a compound carries its elements' errors in proportion.", "The states at the Fermi level are averaged over about 0.1 eV.", "A label such as Y1 counts that element's sites, in the structure's order.", "The formation energy is relative to hcp Y (ferromagnetic in r²SCAN, unlike the real metal; the moments lower that metal by about 40 meV per Y atom), bcc Ta and fcc Pt.", "Our list of phases has no other structure of this formula, so none was compared."], "values": {"formation_energy_eV_per_atom": -0.999, "energy_above_hull_meV_per_atom": 2, "cohesive_energy_eV_per_atom": 6.53, "band_gap_eV": 0.0, "states_at_fermi_level_per_eV_per_atom": 0.43, "unenhanced_sommerfeld_coefficient_mJ_per_K2_per_mol_of_atoms": 1.01, "density_g_per_cm3": 17.24, "volume_Å3_per_atom": 16.79, "magnetic_order": "none", "formation_energy_with_spin_orbit_eV_per_atom": -0.96, "band_gap_with_spin_orbit_eV": 0.0, "states_at_fermi_level_with_spin_orbit_per_eV_per_atom": 0.47, "dimensions_of_bonding": 3, "is_polar": false, "nearest_neighbours_Å": {"Pt–Pt": 2.76, "Ta–Pt": 2.76, "Y–Pt": 2.86}, "neighbours": {"Y1 and Y2": "12 Pt at 2.86 to 2.98 Å [cuboctahedron]", "Ta": "12 Pt (8 at 2.76 and 4 at 2.87 Å) [cuboctahedron]", "Pt1, Pt3 and Pt4": "4 Y at 2.86 to 2.90 Å and 8 Pt at 2.87 to 2.92 Å [cuboctahedron]", "Pt2": "8 Pt at 2.76 Å and 4 Ta at 2.87 Å [cuboctahedron]", "Pt5": "2 Ta at 2.76 Å, 8 Pt (2 at 2.76, 4 at 2.87 and 2 at 2.92 Å) and 2 Y at 2.98 Å [cuboctahedron]"}, "lowest_mixture_of_other_formulas": [{"formula": "Y2TaPt9", "space_group": "P4/mmm", "share_of_atoms": 0.75, "formation_energy_eV_per_atom": -0.982, "structure_is_from": "Alexandria"}, {"formula": "YPt3", "space_group": "Pm-3m", "share_of_atoms": 0.25, "formation_energy_eV_per_atom": -1.057, "structure_is_from": "the Materials Project"}], "energy_above_that_mixture_meV_per_atom": 2}, "structure": {"cell": {"a": 4.063, "c": 16.27}, "sites": [["Y", "1a", 0, 0, 0], ["Y", "2g", 0, 0, 0.2514], ["Ta", "1b", 0, 0, 0.5], ["Pt", "1c", 0.5, 0.5, 0], ["Pt", "1d", 0.5, 0.5, 0.5], ["Pt", "2h", 0.5, 0.5, 0.2566], ["Pt", "4i", 0, 0.5, 0.1274], ["Pt", "4i", 0, 0.5, 0.3854]], "relaxed_in": "r²SCAN", "before_relaxation": {"source": "a calculated one from the Alexandria database", "space_group": "P4/mmm", "cell": {"a": 4.091, "c": 16.412}, "sites": [["Y", "1a", 0, 0, 0], ["Y", "2g", 0, 0, 0.2512], ["Ta", "1b", 0, 0, 0.5], ["Pt", "1c", 0.5, 0.5, 0], ["Pt", "1d", 0.5, 0.5, 0.5], ["Pt", "2h", 0.5, 0.5, 0.2565], ["Pt", "4i", 0, 0.5, 0.1272], ["Pt", "4i", 0, 0.5, 0.3852]]}}, "notes_on_the_results": {"notes": ["The relaxed crystal is itself among the listed phases, one from Alexandria.", "No lower state came from starting with parallel spins."]}, "run_times": {"relaxation_and_ground_state": ["The learned potential PET-MAD, first guess at the structure, which DFT may not use (16 atoms): 11 s on 4 vCPUs (AMD EPYC).", "Our DFT code, r²SCAN single point, 4 runs (16 atoms): from 18 s (32 k-points, spin-polarised) to 39 s (144 k-points, spin-polarised, light settings) on 4 vCPUs (Intel Xeon), summing to 2.1 min.", "Our DFT code, r²SCAN single point (16 atoms, 768 k-points): 20 s on 16 vCPUs (Intel Xeon).", "Our DFT code, r²SCAN relaxation, 2 runs (16 atoms): 16 s (243 k-points, 5 steps) and 17 s (768 k-points, 4 steps) on 16 vCPUs.", "Our DFT code, r²SCAN single point with band energies (16 atoms, 196 k-points, bands at 103 k-points): 20 s on 16 vCPUs (Intel Xeon).", "Our DFT code, r²SCAN single point with density of states (16 atoms, 98 k-points, 784-point k-mesh for the density of states): 25 s on 16 vCPUs (Intel Xeon).", "Our DFT code, r²SCAN+SOC single point with density of states (16 atoms, 98 k-points, 784-point k-mesh for the density of states): 74 s on 16 vCPUs (Intel Xeon).", "Together these used 55 vCPU-minutes."]}}